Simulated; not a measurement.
{"material": "amorphous Sb₂₈Ga₁₀Te₆₂", "family": "selector and phase-change alloys", "design": {"base": "Te", "second": "Sb", "second_percent": 28, "third": "Ga", "third_percent": 10, "fourth": null, "fourth_percent": 0}, "nominal_atomic_percent": {"Ga": 10.0, "Sb": 28.0, "Te": 62.0}, "method": "One cell of this glass, which learned potentials quenched from the melt and DFT then relaxed. One cell's values scatter about the glass's. The melts were cooled under a load, which was chosen to bring six trial glasses near their measured densities. So fast a quench leaves more disorder than a real glass has, and the composition may really crystallise or unmix. VASP then calculated the cells in r²SCAN+rVV10 at one k-point, without spin. A cell counts as relaxed if no force is over 0.15 eV/Å. A learned potential proposes how the ions follow a strain or a field, and directions in which it slides are pinned. That can leave one cell's modulus a fifth too high. The moduli are Voigt's averages, an upper bound. Neighbours are counted within 0.4 Å of the sum of their covalent radii but not across four-membered rings, and their means are over the atoms. The mean bond length averages each kind of bond's median. The formation energy is from the elements' crystals and molecules, whose runs had their own cutoff and k-meshes, with no correction. The electrons' responses are plain r²SCAN's. The spectrum is of independent electrons on a finer mesh, with the empty bands raised by HSE06's shift. Tauc's line is fitted where α is 100,000 to 400,000 per cm. The index is at 1550 nm, from that spectrum alone. The index leaves out the defects' absorption, below the Tauc gap or under 0.25 eV in r²SCAN. A nearly gapless cell's index can be a fifth from the others'.", "check_against_measurements": {"summary": "Against measurements on chalcogenide films and glasses, this method's mean error, and its root-mean-square error in a change, were: density 3% low and 4% (32 cases, and 1 with no value); Young's modulus 14% low and 20% (32 cases); index 7% high and 11% (18 cases); dielectric constant κ 4% high and 24% (8 cases, and 2 with no value); Tauc gap 22% low and 29% (27 cases). Over amorphous materials of all sorts, they were 1% high and 2% for 50 bond lengths, and 1% high and 13% for 53 coordination numbers. Between like materials the Tauc gap did no better than predicting no change. There were too few cases to judge dielectric constant κ. No formation energy or thermal conductivity was compared.", "properties": {"density": {"bar": "met", "least_change_taken_as_resolved": "10%"}, "Young's modulus": {"bar": "missed, with an error in a change of 20%, against a bar of 13% and 44% for predicting no change", "least_change_taken_as_resolved": "22%"}, "refractive index": {"bar": "missed, with an error in a change of 11%, against a bar of 3.5% and 22% for predicting no change", "least_change_taken_as_resolved": "13%"}, "mean bond length": {"bar": "missed, with an error in a change of 2.7% among films, against a bar of 2% and 22% for predicting no change", "least_change_taken_as_resolved": "4%"}, "mean coordination number": {"bar": "missed, with an error in a change of 13% (15% among films), against a bar of 10% and 69% for predicting no change", "least_change_taken_as_resolved": "17%"}}, "failed": {"Tauc gap, between like materials": "an error in a change of 29%, against a bar of 9% and 24% for predicting no change"}}, "atoms_in_the_cell": {"Ga": 10, "Sb": 28, "Te": 62}, "density_g_per_cm3": 5.76, "youngs_modulus_gpa": 23.969, "mean_coordination": 2.8, "mean_bond_length_angstrom": 2.832, "formation_energy_ev_per_atom": -0.08, "bulk_modulus_gpa": 20.011, "shear_modulus_gpa": 9.216, "failures": [], "structure_from_the_learned_potential": {"cubic_cell_side_angstrom": 14.919, "positions_angstrom": {"Ga": [[8.038, 9.155, 12.14], [2.607, 5.669, 6.798], [1.395, 7.641, 13.886], [2.525, 0.046, 14.194], [4.176, 2.923, 1.414], [6.812, 4.917, 8.248], [6.198, 11.36, 10.325], [6.336, 14.406, 2.415], [8.547, 6.134, 13.676], [12.435, 6.299, 3.652]], "Sb": [[14.549, 13.34, 6.553], [2.596, 3.767, 11.938], [9.563, 12.075, 3.089], [8.961, 1.588, 9.182], [10.739, 7.296, 6.998], [10.47, 0.787, 5.556], [13.059, 0.49, 2.14], [0.241, 11.225, 11.072], [10.584, 6.17, 10.856], [4.23, 9.161, 12.52], [3.548, 0.117, 10.73], [10.279, 12.556, 10.87], [12.583, 10.267, 4.794], [14.337, 7.344, 10.547], [5.615, 8.389, 7.091], [1.23, 5.02, 2.646], [3.635, 12.365, 7.415], [8.897, 8.258, 3.161], [7.764, 2.539, 0.738], [5.064, 6.212, 14.812], [11.264, 0.977, 12.939], [2.392, 1.513, 7.038], [12.776, 0.239, 8.809], [12.614, 12.12, 14.338], [5.236, 10.032, 3.531], [11.579, 4.019, 0.816], [2.157, 13.951, 3.54], [4.19, 2.821, 9.663]], "Te": [[7.024, 3.454, 10.487], [2.86, 11.699, 11.948], [12.051, 2.371, 10.544], [5.71, 13.606, 9.1], [0.628, 9.736, 8.678], [6.87, 1.169, 7.243], [13.133, 7.469, 1.368], [1.323, 11.562, 5.108], [9.968, 5.857, 4.43], [7.612, 5.987, 1.205], [13.406, 7.66, 5.721], [8.574, 10.406, 9.74], [7.519, 3.615, 6.142], [5.939, 1.978, 3.108], [9.522, 3.681, 13.338], [1.166, 1.25, 12.235], [14.693, 13.102, 1.852], [5.084, 3.407, 13.889], [3.182, 9.002, 0.305], [7.937, 13.859, 4.468], [4.939, 14.737, 13.185], [6.223, 11.062, 5.981], [13.34, 3.902, 3.385], [2.011, 1.491, 1.435], [6.435, 11.166, 12.973], [0.601, 5.322, 14.806], [4.129, 5.341, 2.459], [4.194, 14.624, 5.637], [14.236, 9.154, 12.935], [0.197, 5.498, 7.932], [1.388, 12.57, 14.342], [11.808, 9.845, 1.954], [12.039, 13.639, 4.405], [10.349, 13.926, 7.856], [4.368, 5.891, 8.724], [13.066, 13.883, 12.081], [9.896, 11.698, 13.533], [7.369, 10.57, 1.716], [7.612, 14.668, 0.146], [12.943, 5.382, 12.199], [1.381, 13.734, 8.835], [6.456, 7.429, 4.324], [4.39, 12.722, 2.005], [2.759, 7.969, 5.535], [4.331, 9.77, 9.402], [9.739, 10.19, 5.396], [8.48, 14.718, 11.348], [10.051, 2.324, 2.488], [3.157, 3.634, 5.32], [0.337, 0.928, 5.078], [7.958, 7.27, 8.362], [13.147, 11.009, 7.998], [2.358, 6.985, 11.531], [12.729, 2.195, 6.719], [13.397, 2.197, 14.51], [0.808, 3.266, 9.469], [10.995, 14.083, 0.725], [10.983, 4.809, 8.288], [1.033, 7.809, 3.251], [11.699, 8.507, 9.709], [10.103, 8.204, 13.439], [6.587, 6.911, 11.984]]}}, "structure_relaxed_by_dft": {"cubic_cell_side_angstrom": 15.131, "positions_angstrom": {"Ga": [[8.197, 9.303, 12.382], [2.706, 5.705, 6.774], [1.477, 7.645, 13.986], [2.512, 0.038, 14.344], [4.233, 2.872, 1.412], [7.012, 5.104, 8.303], [6.273, 11.524, 10.454], [6.367, 14.575, 2.339], [8.761, 6.3, 13.939], [12.646, 6.383, 3.802]], "Sb": [[14.77, 13.619, 6.692], [2.6, 3.971, 12.18], [9.664, 12.086, 3.107], [8.928, 1.692, 9.24], [11.006, 7.518, 7.234], [10.42, 0.569, 5.616], [13.188, 0.36, 2.324], [0.266, 11.372, 11.197], [10.77, 6.235, 11.08], [4.351, 9.253, 12.689], [3.428, 0.334, 10.836], [10.279, 12.914, 11.057], [12.828, 10.443, 4.966], [14.421, 7.46, 10.824], [5.713, 8.538, 7.045], [1.249, 5.079, 2.596], [3.771, 12.479, 7.598], [9.164, 8.287, 3.29], [7.875, 2.592, 0.796], [5.212, 6.193, 15.057], [11.424, 1.003, 13.194], [2.601, 1.451, 6.984], [12.781, 0.31, 8.834], [12.709, 12.399, 14.649], [5.385, 10.183, 3.446], [11.737, 4.098, 0.938], [2.166, 14.048, 3.628], [4.185, 3.185, 9.768]], "Te": [[7.23, 3.664, 10.55], [2.917, 11.794, 12.076], [12.089, 2.343, 10.7], [5.769, 13.813, 9.24], [0.458, 9.886, 8.787], [6.945, 1.267, 7.191], [13.269, 7.575, 1.506], [1.234, 11.735, 5.265], [10.205, 5.967, 4.681], [7.761, 6.037, 1.228], [13.653, 7.797, 5.831], [8.722, 10.607, 9.992], [7.724, 3.746, 6.222], [6.023, 1.932, 3.126], [9.729, 3.808, 13.66], [1.155, 1.304, 12.413], [14.865, 13.288, 1.708], [5.151, 3.413, 14.104], [3.267, 9.025, 0.209], [7.915, 13.826, 4.408], [4.877, 14.899, 13.203], [6.335, 11.166, 5.975], [13.565, 3.992, 3.469], [2.078, 1.403, 1.434], [6.441, 11.235, 13.158], [0.61, 5.364, 14.966], [4.176, 5.318, 2.451], [4.298, 14.679, 5.606], [14.55, 9.269, 13.133], [0.352, 5.549, 7.983], [1.438, 12.731, 14.412], [12.097, 10.007, 2.109], [12.264, 13.712, 4.562], [10.415, 14.024, 7.956], [4.476, 5.956, 8.755], [13.291, 14.117, 12.428], [9.934, 12.029, 13.675], [7.574, 10.622, 1.682], [7.604, 14.943, 0.072], [13.119, 5.454, 12.462], [1.504, 13.837, 9.056], [6.616, 7.579, 4.35], [4.409, 12.842, 2.035], [2.935, 7.952, 5.389], [4.442, 9.922, 9.452], [9.923, 10.254, 5.475], [8.431, 15.071, 11.44], [10.157, 2.383, 2.568], [3.344, 3.626, 5.344], [0.438, 0.975, 5.243], [8.064, 7.531, 8.37], [13.239, 11.278, 8.142], [2.36, 6.977, 11.581], [12.442, 2.192, 6.773], [13.48, 2.223, 14.839], [1.038, 3.378, 9.553], [11.054, 14.314, 0.809], [11.256, 5.018, 8.525], [0.981, 7.832, 3.289], [11.831, 8.666, 10.018], [10.227, 8.473, 13.801], [6.841, 6.994, 12.183]]}}, "run_times": ["melt and quench on a learned NEP in LAMMPS, and an anneal on PET-MAD-S 1.6, 6 runs (100 atoms): 923 to 1,174 s each on 4 vCPUs (AMD EPYC).", "r²SCAN+rVV10 relaxation in VASP, 6 runs (100 atoms): 944 to 1,597 s each on 16 vCPUs (AMD EPYC, Intel Xeon).", "r²SCAN response to a field in VASP, with no result, 2 runs: 96 to 113 s each on 16 vCPUs (AMD EPYC).", "r²SCAN+rVV10 elastic constants in VASP, 6 runs (100 atoms): 1,356 to 1,793 s each on 16 vCPUs (AMD EPYC).", "HSE06 levels in VASP, 4 runs (100 atoms): 209 to 273 s each on 16 vCPUs (AMD EPYC, Intel Xeon).", "r²SCAN optical spectrum in VASP, 4 runs (100 atoms): 474 to 1,107 s each on 16 vCPUs (AMD EPYC, Intel Xeon).", "r²SCAN response to a field in VASP, 2 runs (100 atoms): 1,588 to 4,926 s each on 16 vCPUs (AMD EPYC, Intel Xeon).", "r²SCAN+rVV10 force constants in VASP, 2 runs (100 atoms): 636 to 738 s each on 16 vCPUs (AMD EPYC)."]}